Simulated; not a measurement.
{"formula": "CaSb2O6", "space_group": "P-31m", "property": "point defect", "of": {"defect": "N on O's site"}, "method": {"name": "HSE06 supercell at one k-point, with the atoms held where r²SCAN left them after a search in PBEsol, and corrected for its size", "program": "VASP 6.6.1, with our DFT code for the band gap and the permittivities, and pydefect 0.10.1 for the correction"}, "notes": ["Charges from +1 to −1 were calculated, in a supercell of 72 atoms whose images lie 10.1 Å apart. There, at one mean-value k-point, away from Γ, VASP relaxed nine defect structures with PBEsol, and then, with r²SCAN, the best at each charge that the defect held. A relaxation stops, often at its first step in the second functional, once it is predicted to gain under 4 meV more in the first or 8 meV in the second, and that gain is counted. One that runs out of steps may have up to 50 meV left. The size correction (after Kumagai and Oba) uses a static permittivity of 7.1 to 9.8 by axis.", "VASP then ran HSE06 on three of the defect's structures and on the perfect cell, with the atoms held. Those are the states that were stable in r²SCAN or might become so, and the hybrid hasn't tested any other charge. The valence-band top is the perfect cell's highest level, moved by r²SCAN's step from its k-point to the true top, and the gap of 4.8 eV is HSE06's by our DFT code. These values leave out spin–orbit coupling, which hardly changes the ground state's gap.", "Only the nearest neighbours are listed, so longer bonds may be left out.", "The remaining notes are on the crystal's structure and ground state.", "The gap in r²SCAN is typically 20 to 30% too narrow, by our tests."], "caution": "Some of these results are doubtful; see the notes after them.", "values": {"host_band_gap_eV": 4.78, "stable_charges": [0, -1], "further_charges_may_be_stable": true, "transition_levels": [{"charges": "0/-1", "above_valence_band_eV": 3.06, "below_conduction_band_eV": 1.72}]}, "structure": {"cell": {"a": 5.257, "c": 5.032}, "sites": [["Ca", "1a", 0, 0, 0], ["Sb", "2d", "1/3", "2/3", 0.5], ["O", "6k", 0.3682, 0, 0.2832]], "relaxed_in": "r²SCAN", "starting_structure": "a measured one from the Crystallography Open Database"}, "ground_state": {"method": "r²SCAN", "program": "our DFT code", "energy_above_hull_meV_per_atom": 0, "magnetic_order": "none"}, "notes_on_the_results": {"notes": ["The study in r²SCAN has these doubts. At a charge of +1, but for the move of the valence-band top to HSE06's, holes are bound hardly more deeply than in the perfect crystal, if at all, and may lie on the host. So that charge isn't counted. Whether a charge more positive than 0 is stable isn't known, since that turns on an energy that this method can't give. The hybrid ran only on its structures, so a level beside a charge of +1 isn't settled here either.", "As the Fermi level rises through the gap, the defect's charge goes from 0 to −1. (0/−1) lies 3.06 eV above the valence-band top and 1.72 eV below the conduction-band bottom. No positive state was found to be stable in the gap (though the crossing (+1/0) lies only 0.04 eV inside the valence band).", "Counting from the valence-band top, the study from r²SCAN's energies, in the same gap, has (+1/0) at 0.30 eV; (0/−1) at 3.10 eV. Not all of that study's levels are settled.", "At a charge of −1, it has 2 Sb at 1.97 Å and 1 Ca at 2.33 Å, where O had 2 Sb at 1.99 Å and 1 Ca at 2.40 Å. At a charge of 0, with one unpaired electron and 83% of the atoms' spin on one N, it has 2 Sb at 2.06 Å and 1 Ca at 2.44 Å, where O had 2 Sb at 1.99 Å and 1 Ca at 2.40 Å.", "At a charge of +1, HSE06 leaves a force of 0.8 eV/Å, net of any in the perfect cell, on an atom of a localised state that misses being stable by 0.04 eV, so that state might gain up to some tenths of an eV by relaxing.", "HSE06 often makes so wide a gap too narrow, by a few tenths of an eV or, in the widest, by over 2 eV, so levels may lie further from one edge or both than is given, and one just inside the true gap may be missed."], "on_the_method": {"known_error": "Only two deep acceptors' levels were checked, which were 0.06 and 0.13 eV deeper than measured."}}, "run_times": {"this_property": ["Our DFT code, r²SCAN single point (9 atoms, 96 k-points): 4 s on 4 vCPUs (AMD EPYC).", "Our DFT code, HSE06 single point with band energies (9 atoms, 4×4×4 k-mesh, bands at 2 k-points): 21 s on 16 vCPUs (AMD EPYC).", "Our DFT code, r²SCAN single point with band energies (9 atoms, 150 k-points, bands at 4 k-points): 7 s on 4 vCPUs (AMD EPYC).", "Our DFT code, r²SCAN DFPT Γ-point phonons, permittivity and Born charges with their ground state (9 atoms, 96 k-points, further k-points of its own for the field's response): 13 s on 16 vCPUs (AMD EPYC).", "pydefect, finite-size charge corrections, 10 runs: 2 s each on 4 vCPUs (AMD EPYC), summing to 20 s.", "Its runs, timed or not, include those on the perfect crystal, and the semilocal search for the defect's structures."]}}